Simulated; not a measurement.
{"formula": "Cu2Mg(PO4)2", "space_group": "P1", "property": "electronic permittivity and Born charges", "method": {"name": "HSE06 perturbation theory, with the ions held, on the structure from r²SCAN, in its magnetic order", "program": "dft", "known_error": "In our tests of HSE06 on 15 magnetic insulators, beside four in which it gave no value or didn't finish, the electronic permittivity was typically 6% from the measured one, and no crystal's mean error was much over 10%, except in two compounds of Eu, whose values were 20 and 51% too high."}, "notes": ["The indices and the reflectance, at normal incidence, hold well below the gap and above the vibrations, and the polarisability is by Clausius and Mossotti's relation. A single permittivity is a mean over directions, and the single index and the reflectance follow from the mean electronic permittivity. The principal indices are listed lowest first, and the birefringence is their spread.", "Tensors have x along a and y in the plane of a and b, and a Born tensor is that of the atom at its site's listed position, with a row for each direction of the field. An element's sites are numbered in the structure's order.", "The structure's stability wasn't tested in HSE06.", "The remaining notes are on the crystal's structure and ground state.", "r²SCAN can choose the wrong magnetic order, or give one to a crystal that really has none."], "caution": "Some of these results are doubtful; see the notes after them.", "structure": {"cell": {"a": 4.838, "b": 5.284, "c": 6.295, "alpha": 71.94, "beta": 87.13, "gamma": 68.82}, "sites": [["Cu", "1a", 0, 0, 0], ["Cu", "1a", 0.2766, 0.2213, 0.3136], ["Mg", "1a", 0.5619, 0.4709, 0.6246], ["P", "1a", 0.6386, 0.5678, 0.0946], ["P", "1a", 0.9191, 0.8675, 0.5409], ["O", "1a", 0.0443, -0.0048, 0.3145], ["O", "1a", 0.1273, 0.5664, 0.6561], ["O", "1a", 0.429, 0.8691, 0.9736], ["O", "1a", 0.5128, 0.4417, 0.3176], ["O", "1a", 0.6097, 0.8648, 0.4896], ["O", "1a", 0.6656, 0.3703, 0.9507], ["O", "1a", 0.8892, 0.0694, 0.6819], ["O", "1a", 0.9461, 0.5703, 0.1473]], "relaxed_in": "r²SCAN", "starting_structure": "a calculated one from the Materials Project"}, "values": {"electronic_permittivity": 3.04, "refractive_index": 1.74, "principal_refractive_indices": [1.697, 1.728, 1.806], "birefringence": 0.109, "reflectance_below_the_gap": 0.074, "electronic_polarisability_Å3_per_formula_unit": 13.8, "electronic_permittivity_tensor": [[3.15, -0.1, 0.11], [-0.1, 3.05, -0.05], [0.11, -0.05, 2.93]], "born_charges_e": [{"site": "Cu1", "mean": 2.34, "tensor": [[2.16, -0.13, 0.08], [-0.39, 2.39, 0.23], [0.21, 0.19, 2.48]]}, {"site": "Cu2", "mean": 2.0, "tensor": [[2.57, -0.05, 0.36], [0.05, 2.04, -0.33], [0.15, -0.48, 1.39]]}, {"site": "Mg", "mean": 2.19, "tensor": [[2.04, -0.01, 0.1], [-0.12, 2.23, 0.03], [0.15, 0.03, 2.3]]}, {"site": "P1", "mean": 3.61, "tensor": [[3.9, -0.48, -0.13], [0.02, 3.7, -0.08], [0.13, 0.1, 3.24]]}, {"site": "P2", "mean": 3.62, "tensor": [[3.76, 0.19, -0.25], [-0.2, 3.35, -0.16], [0, 0.4, 3.76]]}, {"site": "O1", "mean": -1.73, "tensor": [[-1.65, -0.32, 0.58], [-0.23, -1.24, -0.03], [0.49, 0.06, -2.31]]}, {"site": "O2", "mean": -1.6, "tensor": [[-1.6, 0.27, -0.08], [0.42, -1.82, 0.32], [-0.16, 0.23, -1.38]]}, {"site": "O3", "mean": -1.73, "tensor": [[-1.91, 0.75, -0.18], [0.6, -2.07, 0.37], [-0.17, 0.25, -1.21]]}, {"site": "O4", "mean": -1.68, "tensor": [[-1.84, -0.27, 0.55], [-0.25, -1.35, 0.09], [0.36, 0.11, -1.85]]}, {"site": "O5", "mean": -1.72, "tensor": [[-2.44, 0.02, -0.35], [0.05, -1.41, 0.25], [-0.4, 0.2, -1.3]]}, {"site": "O6", "mean": -1.78, "tensor": [[-1.26, 0.2, -0.04], [0.08, -2.38, -0.47], [-0.14, -0.46, -1.7]]}, {"site": "O7", "mean": -1.78, "tensor": [[-1.15, -0.2, -0.27], [-0.06, -1.95, -0.5], [-0.26, -0.87, -2.24]]}, {"site": "O8", "mean": -1.75, "tensor": [[-2.57, 0.01, -0.35], [0.04, -1.5, 0.28], [-0.34, 0.24, -1.18]]}]}, "ground_state": {"method": "r²SCAN", "program": "dft", "energy_above_hull_meV_per_atom": 4, "magnetic_order": "antiferromagnetic"}, "notes_on_the_results": {"notes": ["Where the gap without exact exchange is narrow or closed, as it is here, HSE06's electronic permittivity can be far off.", "The remaining notes are on the crystal's structure and ground state.", "Learned potentials relaxed some other structures of this formula and put them higher, and DFT didn't calculate them, so one may still be lower.", "Without a U, the gap in r²SCAN of a compound with moments on an open d shell can be several times too narrow."]}, "run_times": {"this_property": ["HSE06 single point (26 atoms, 36 k-points, spin-polarised): 2.0 min on 16 vCPUs (AMD EPYC).", "HSE06 DFPT permittivity and Born charges with their ground state (26 atoms, 36 k-points, further k-points of its own for the field's response, spin-polarised): 11 min on 32 vCPUs (AMD EPYC).", "Together these used 6.5 vCPU-hours."]}}